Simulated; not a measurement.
{"formula": "Ta3Ru5B2", "space_group": "P4/mbm", "property": "orbital make-up of the electronic states", "method": {"name": "r²SCAN, with Löwdin's projections of the states", "program": "our DFT code", "known_error": "In our tests on 61 crystals, our DFT code and VASP agreed within 0.05 eV on a centre and 1 point on a share nine times in ten, but another choice of orbitals often changes a share by 10 to 60% of itself, and typically moves a centre by 0.1 eV, or by 0.3 for an early metal's d and 0.7 for a metal's p."}, "notes": ["Our DFT code projects the states on free atoms' orbitals, made orthogonal by Löwdin's method, and our own script averages over energy, so counts and shares are approximate.", "A shell's centre is the mean energy of the middle 80% of its filled states, over all its element's atoms, and its marks are the means around their 10% and 90% points. Its count includes its share of the bonds, so a formally empty shell has one too.", "Energies are from the Fermi level, and states are counted down to −12 eV, or −17 for Ta 5d and B 2p. A shell may have gaps between its marks, so its centre is a mean and needn't be a level. Weight in a distant band can pull a mark far out, and the centre too.", "Densities of states are of both spins, and are converged to about 5%, except beside narrow peaks and in dips. Those at the Fermi level are averaged over about 0.1 eV, so beside a steep edge they take in its tail.", "The rest of the states lies in shells that aren't named, such as most elements' outer s, or in no orbital, as between the atoms. Most metals' empty p shells aren't projected on, so their neighbours' counts and shares take in part of that weight.", "These states are calculated without spin–orbit coupling, which would split Ta 5d."], "structure": {"cell": {"a": 9.395, "c": 2.994}, "sites": [["Ta", "2a", 0, 0, 0], ["Ta", "4g", 0.1763, 0.6763, 0], ["Ru", "2c", 0, 0.5, 0.5], ["Ru", "8j", 0.0712, 0.2182, 0.5], ["B", "4g", 0.3787, 0.8787, 0]], "relaxed_in": "r²SCAN", "starting_structure": "a calculated one from the Materials Project"}, "values": {"filled_shells": {"Ta 5d": {"electrons_per_atom": 3.7, "centre_eV": -3.43, "lower_mark_eV": -5.9, "upper_mark_eV": -1.2}, "Ru 4d": {"electrons_per_atom": 7.2, "centre_eV": -3.59, "lower_mark_eV": -6.2, "upper_mark_eV": -1.5}, "B 2p": {"electrons_per_atom": 2.5, "centre_eV": -5.02, "lower_mark_eV": -7.1, "upper_mark_eV": -1.9}}, "states_at_the_fermi_level_per_eV_per_atom": 0.12, "mean_states_per_eV_per_atom_in_ranges_from_the_fermi_level": {"−1.5 to 0 eV": 0.4, "−0.3 to 0 eV": 0.17, "0 to 0.3 eV": 0.11, "0 to 1.5 eV": 0.78}, "shares_at_the_fermi_level_percent": {"Ta 5d": 64, "Ru 4d": 33, "B 2p": 1, "the rest": 2}, "states_at_the_fermi_level_per_eV_per_atom_of_its_element": {"Ta 5d": 0.26, "Ru 4d": 0.08, "B 2p": 0.008}}, "ground_state": {"method": "r²SCAN", "program": "our DFT code", "energy_above_hull_meV_per_atom": 0, "magnetic_order": "none"}, "notes_on_the_results": {"notes": ["Within 1.5 eV of the Fermi level the density of states, per eV and atom and averaged over about 0.1 eV, is highest (1.37) at +0.95 eV. Within 1.5 eV of the Fermi level it is lowest (0.11) at +0.15 eV."]}, "run_times": {"this_property": ["Our DFT code, r²SCAN single point with density of states (20 atoms, 192 k-points, 1,078-point k-mesh for the density of states): 33 s on 16 vCPUs (AMD EPYC)."]}}